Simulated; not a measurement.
{"formula": "Ba8SrAu6", "space_group": "R-3", "property": "orbital make-up of the electronic states", "method": {"name": "r²SCAN+rVV10, with Löwdin's projections of the states", "program": "our DFT code", "known_error": "In our tests on 61 crystals, our DFT code and VASP agreed within 0.05 eV on a centre and 1 point on a share nine times in ten, but another choice of orbitals often changes a share by 10 to 60% of itself, and typically moves a centre by 0.1 eV, or by 0.3 for an early metal's d and 0.7 for a metal's p."}, "notes": ["Our DFT code projects the states on free atoms' orbitals, made orthogonal by Löwdin's method, and our own script averages over energy, so counts and shares are approximate.", "A shell's centre is the mean energy of the middle 80% of its filled states, over all its element's atoms, and its marks are the means around their 10% and 90% points. Its count includes its share of the bonds, so a formally empty shell has one too.", "Energies are from the Fermi level, and states are counted down to −12 eV, or −17 for Ba 5p. A shell may have gaps between its marks, so its centre is a mean and needn't be a level. Weight in a distant band can pull a mark far out, and the centre too.", "Densities of states are of both spins, and are converged to about 5%, except beside narrow peaks and in dips. Those at the Fermi level are averaged over about 0.1 eV, so beside a steep edge they take in its tail.", "The rest of the states lies in shells that aren't named, such as most elements' outer s, or in no orbital, as between the atoms. Most metals' empty p shells aren't projected on, so their neighbours' counts and shares take in part of that weight.", "The empty d shells of Ba and Sr are projected on for the shares, and not for the counts.", "The d shells of Ba and Sr are wide enough to take in part of the neighbours' states, so their weight at the Fermi level can be too high.", "These states are calculated without spin–orbit coupling, which would split Au 5d and Ba 5p."], "values": {"filled_shells": {"Ba 5p": {"electrons_per_atom": 6.0, "centre_eV": -14.49, "lower_mark_eV": -14.7, "upper_mark_eV": -14.2}, "Au 5d": {"electrons_per_atom": 9.8, "centre_eV": -4.88, "lower_mark_eV": -5.1, "upper_mark_eV": -4.7}}, "states_at_the_fermi_level_per_eV_per_atom": 0.56, "mean_states_per_eV_per_atom_in_ranges_from_the_fermi_level": {"−1.5 to 0 eV": 0.52, "−0.3 to 0 eV": 0.59, "0 to 0.3 eV": 1.03, "0 to 1.5 eV": 1.3}, "shares_at_the_fermi_level_percent": {"Ba 5d": 59, "Sr 4d": 4, "Au 5d": 1, "the rest": 36}, "states_at_the_fermi_level_per_eV_per_atom_of_its_element": {"Ba 5d": 0.62, "Sr 4d": 0.31, "Au 5d": 0.019}}, "structure": {"cell": {"a": 8.092, "c": 33.727}, "sites": [["Ba", "6c", 0, 0, 0.3334], ["Ba", "18f", 0, 0.3345, 0.8919], ["Sr", "3a", 0, 0, 0], ["Au", "18f", 0, 0.3269, 0.0558]], "relaxed_in": "r²SCAN+rVV10", "starting_structure": "a calculated one from the Alexandria database"}, "ground_state": {"method": "r²SCAN+rVV10", "program": "our DFT code", "energy_above_hull_meV_per_atom": 53, "magnetic_order": "none"}, "notes_on_the_results": {"notes": ["Within 1.5 eV of the Fermi level the density of states, per eV and atom and averaged over about 0.1 eV, is highest (1.78) at +0.80 eV. Within 1.5 eV of the Fermi level it is lowest (0.14) at the lower end of that range."]}, "run_times": {"this_property": ["Our DFT code, r²SCAN+rVV10 single point with density of states, 2 runs (15 atoms, 5×5×5 k-mesh, 10×10×10 k-mesh for the density of states): 67 to 73 s each on 16 vCPUs (AMD EPYC).", "Of these, the runs added for the analysis of the shells (methods run: r²SCAN+rVV10) used 19 vCPU-minutes.", "Of these, the runs added for the analysis of the Fermi level (methods run: r²SCAN+rVV10) used 18 vCPU-minutes.", "A calculation may also rest on runs that weren't added for it."]}}